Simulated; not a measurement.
{"formula": "PbCd3Cl8", "space_group": "R-3m", "property": "one free layer's structure and bands, and the energy to peel it off the crystal", "method": {"name": "r²SCAN+rVV10, with HSE06 for the gap that is marked so", "program": "dft", "known_error": "In our tests its exfoliation energies lay within the wide scatter of measurements for three crystals and 35% under the one measurement for a fourth, the gaps of 11 monolayers were on average a fifth narrower than tunnelling spectra give on a substrate (which itself narrows them), and the ionisation energies of three dichalcogenides were within 0.15 eV of the usual values on a substrate, so that with the narrow gaps their affinities came out 0.4 to 0.6 eV too large, while wide-gap BN's ionisation energy was 1.5 eV too small. Those tests were all without HSE06."}, "notes": ["The layer's other figures leave out spin–orbit coupling.", "The shortest contact between the crystal's layers is Cl–Cl.", "The layer was relaxed with about 14 Å of vacuum between its images, keeping its symmetry, and wasn't tested for distortions or unstable vibrations. Its cell is converged to about 0.3% by its stress, with any steps made between relaxations in fixed cells.", "The space group and the ground state are the bulk crystal's, as are the sizes of the errors in the later notes, though their warnings about the method hold for the layer too.", "The remaining notes are on the crystal's structure and ground state.", "Without spin–orbit coupling, the gap in r²SCAN+rVV10 of a halide of Tl or Pb is typically about 10% too narrow."], "caution": "Some of these results are doubtful; see the notes after them.", "values": {"exfoliation_energy_meV_per_Å2": 11.7, "exfoliation_energy_meV_per_atom": 53, "layer_band_gap_eV": 3.8, "layer_gap_is_direct": false, "layer_least_direct_gap_eV": 4.4, "layer_valence_top_at": "K", "layer_conduction_bottom_at": "Γ", "layer_band_gap_hse06_eV": 4.43, "layer_band_gap_with_spin_orbit_eV": 3.77, "layer_ionisation_energy_eV": 7.46, "layer_electron_affinity_eV": 3.67, "layer_magnetic_order": "none", "layer_thickness_between_outermost_nuclei_Å": 2.96, "layer_strain_when_freed_percent": -0.6, "layer_spacing_in_the_crystal_Å": 5.77, "shortest_contact_between_layers_Å": 3.57}, "structure": {"free_layer": {"layer_group_in_its_standard_setting": "p-3m1", "cell": {"a": 7.884, "b": 7.884, "gamma": 120.0}, "columns": ["element", "x", "y", "height_Å"], "atoms": [["Pb", 0.0, 0.0, 0.0], ["Cd", 0.0, 0.5, 0.0], ["Cd", 0.5, 0.0, 0.0], ["Cd", 0.5, 0.5, 0.0], ["Cl", 0.1793, 0.3586, -1.478], ["Cl", 0.1793, 0.8207, -1.478], ["Cl", 0.6414, 0.8207, -1.478], ["Cl", 0.6667, 0.3333, -1.414], ["Cl", 0.3333, 0.6667, 1.414], ["Cl", 0.3586, 0.1793, 1.478], ["Cl", 0.8207, 0.1793, 1.478], ["Cl", 0.8207, 0.6414, 1.478]], "relaxed_in": "r²SCAN+rVV10"}, "bulk_crystal": {"cell": {"a": 7.932, "c": 17.314}, "sites": [["Pb", "3a", 0, 0, 0], ["Cd", "9e", 0.5, 0, 0], ["Cl", "6c", 0, 0, 0.2509], ["Cl", "18h", 0.1538, 0.8462, 0.5833]], "relaxed_in": "r²SCAN+rVV10", "starting_structure": "a calculated one from the Alexandria database"}}, "ground_state": {"method": "r²SCAN+rVV10", "program": "dft", "energy_above_hull_meV_per_atom": 41, "magnetic_order": "none"}, "notes_on_the_results": {"notes": ["Where the edges lie is less sure than the gap, since other valleys may come close.", "In HSE06, by the DFT code, at the same positions and without spin–orbit coupling, the layer's gap is 4.43 eV, indirect by 0.63 eV. The crystal's gap in HSE06 is 4.03 eV.", "In the DFT code's r²SCAN+rVV10, the layer's gap is 3.77 eV with spin–orbit coupling and 3.80 eV without."]}, "run_times": {"this_property": ["r²SCAN+rVV10 single point, 11 runs (12 atoms): from 13 s (9 k-points, cell with vacuum) to 26 s (45 k-points) on 4 vCPUs (Intel Xeon), summing to 3.6 min.", "r²SCAN+rVV10 relaxation in a fixed cell, 3 runs (12 atoms, 9 k-points, cell with vacuum, 4 steps): 25 to 31 s each on 4 vCPUs (Intel Xeon), summing to 87 s.", "r²SCAN+rVV10 single point with band energies, 4 runs (12 atoms, 9 k-points, cell with vacuum): from 15 s (bands at 33 k-points) to 46 s (bands at 38 k-points) on 16 vCPUs (Intel Xeon), summing to 1.7 min.", "HSE06 single point with band energies, 2 runs (12 atoms): 13 s (3×3×3 k-mesh, bands at 1 k-point) and 52 s (9 k-points, bands at 2 k-points, cell with vacuum) on 16 vCPUs (Intel Xeon).", "r²SCAN+rVV10+SOC single point with band energies (12 atoms, 9 k-points, bands at 11 k-points, cell with vacuum): 20 s on 16 vCPUs (Intel Xeon).", "Together these used 70 vCPU-minutes."]}}